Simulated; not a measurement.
{"formula": "Y4MgFe", "space_group": "C2/m", "property": "electric field gradients and quadrupole couplings", "method": {"name": "r²SCAN", "program": "dft", "known_error": "In our tests on 74 crystals, none a known magnet or with a U, 83 quadrupole couplings lay typically 10% from the measured ones, but small ones can be far off, and in four salts with nearly degenerate d orbitals Fe's Mössbauer splittings were mostly 1.6 to 3 times too large."}, "notes": ["The gradients are for atoms at rest. Vzz is the tensor's principal value of largest size. A coupling is the size of eQVzz/h, for the isotope's tabulated quadrupole moment Q (Stone, IAEA, INDC(NDS)-0833, 2021). A site's number counts its element's sites in the structure's order.", "The gradients are those of the magnetic state, whose order, uneven filling of the orbitals or slight distortion can give a site a gradient or an asymmetry that the structure's symmetry forbids. Where it makes a site's atoms differ, the largest is given. An NQR line leaves out the hyperfine field of that order, which would split it.", "The remaining notes are on the crystal's structure and ground state.", "The crystal's structure is within 0.1 Å of space group Immm.", "r²SCAN puts the magnetic metals Cr, Fe and Co too low in energy beside many of their compounds, so one that has been made can seem unstable, most of all where that element is among its competing phases.", "r²SCAN can give a metal moments that are too large, or that the real one lacks, and can choose the wrong order."], "caution": "Some of these results are doubtful; see the notes after them.", "structure": {"cell": {"a": 16.601, "b": 7.448, "c": 5.839, "beta": 111}, "sites": [["Y", "4g", 0, 0.2143, 0], ["Y", "4i", 0.3245, 0, 0.8177], ["Y", "8j", 0.1209, 0.2376, 0.6248], ["Mg", "4i", 0.1938, 0, 0.1926], ["Fe", "4i", 0.5008, 0, 0.6977]], "relaxed_in": "r²SCAN", "starting_structure": "a calculated one from the Alexandria database"}, "values": {"sites": {"Y1": {"Vzz_1e21_V_per_m2": 3.82, "asymmetry": 0.66}, "Y2": {"Vzz_1e21_V_per_m2": 3.92, "asymmetry": 0.87}, "Y3": {"Vzz_1e21_V_per_m2": -5.05, "asymmetry": 0.54}, "Mg": {"Vzz_1e21_V_per_m2": -0.22, "asymmetry": 0.52, "Vzz_axis": "at 37° to its shortest bond (to Y)", "isotope": "25Mg", "quadrupole_coupling_size_MHz": 1.06, "highest_NQR_line_MHz": 0.304}, "Fe": {"Vzz_1e21_V_per_m2": 1.75, "asymmetry": 0.22}}}, "ground_state": {"method": "r²SCAN", "program": "dft", "energy_above_hull_meV_per_atom": 97, "magnetic_order": "antiferromagnetic"}, "notes_on_the_results": {"notes": ["At Y1, Y2, Y3 and Fe, a coarser mesh of k-points may change the gradient by up to a quarter, or by 0.04 × 10²¹ V/m² where it is small.", "Where the asymmetry is near 1, Vzz's sign and axis say little.", "The remaining notes are on the crystal's structure and ground state.", "Against the structure on which the magnetic orders were first compared, the lowest one's relaxation shifts atoms by up to 0.04 Å."]}, "run_times": {"this_property": ["r²SCAN single point with electric field gradients, 2 runs (24 atoms, spin-polarised): 99 s (162 k-points) and 2.8 min (288 k-points) on 16 vCPUs (AMD EPYC)."]}}